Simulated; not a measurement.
{"formula": "Rb4LiNp3O12", "space_group": "I4/mmm", "property": "magnetic ground state among collinear orders", "method": {"name": "r²SCAN+U (U = 1 eV on Np)", "program": "dft", "known_error": "Our tests don't give its error for the magnetic order of a compound of Np or Pu, and it can choose the wrong order, or give one to a crystal that really has none."}, "notes": ["The moments are spins alone, and a site's is that within a sphere whose radius is about 0.4 of its atom's shortest bond.", "A label such as Np2 counts that element's sites, in the structure's order.", "The values with spin–orbit coupling rest on a further run, with no atom moved and the spins started along c. All the others leave it out. A small change in an actinide's spin doesn't show that the coupling matters little.", "The moments on neptunium are the spins alone, without the orbital moment, which opposes the spin and is usually as large or larger. The real moments on neptunium, and their order, may be quite different, or they may vanish.", "With spin–orbit coupling a gap in r²SCAN+U is usually too narrow, so it needn't be nearer the real one than the gap without.", "With a U, an order of the f orbitals can distort a crystal far more than it really does."], "caution": "Some of these results are doubtful; see the notes after them.", "values": {"magnetic_order": "antiferromagnetic", "kind_of_order_is_decided_in_this_method": true, "net_moment_μB_per_formula_unit": 0.0, "site_moments_μB": {"Np2": [0.92, -0.92], "O3": [0.05, -0.05]}, "with_spin_orbit": {"sizes_of_spin_moments_μB": {"Np": {"from": 0.0, "to": 0.85}}}, "without_it_on_the_same_k_points": {"sizes_of_spin_moments_μB": {"Np": {"from": 0.0, "to": 0.92}}}, "list_of_orders": [{"order": "the ground state's order (spins opposed in all of the Np2–Np2 pairs at 4.30 Å and all at 6.10 Å)", "energy_meV_per_magnetic_atom": -8.1}, {"order": "spins opposed in all of the Np2–Np2 pairs at 4.30 Å and none at 6.10 Å", "energy_meV_per_magnetic_atom": -7.6}, {"order": "spins opposed in all of the Np2–Np2 pairs at 4.30 Å and half at 6.10 Å", "energy_meV_per_magnetic_atom": -7.5}, {"order": "spins opposed in half of the Np2–Np2 pairs at 4.30 Å and half at 6.10 Å", "energy_meV_per_magnetic_atom": -3.6}, {"order": "parallel spins", "energy_meV_per_magnetic_atom": 0}]}, "structure": {"cell": {"a": 8.621, "c": 8.605}, "sites": [["Rb", "8f", 0.25, 0.25, 0.25], ["Li", "2a", 0, 0, 0], ["Np", "2b", 0, 0, 0.5], ["Np", "4c", 0, 0.5, 0], ["O", "4d", 0, 0.5, 0.25], ["O", "4e", 0, 0, 0.282], ["O", "8i", 0.2825, 0, 0], ["O", "8j", 0.2574, 0.5, 0]], "relaxed_in": "r²SCAN+U (U = 1 eV on Np)", "starting_structure": "a calculated one from the Alexandria database"}, "ground_state": {"method": "r²SCAN+U", "program": "dft", "energy_above_hull_meV_per_atom": 13}, "notes_on_the_results": {"notes": ["By their coarse meshes of k-points, the list's energies can be several meV off.", "The crystal's relaxation began in space group Im-3m with 20 atoms in the primitive cell, and didn't keep that symmetry.", "Spins are opposed in all of the Np2–Np2 pairs at 4.30 Å and in all at 6.10 Å. The spins form alternating (101) layers, 3.0 Å apart. In the usual cubic axes of the undistorted crystal, they are (110) layers. The pairs that O bridges at over 140° are Np–O–Np at 4.30 Å (180°), all opposed.", "This is the lowest state found from eight collinear starts. The list's distances and energies, per magnetic atom, are from rougher runs with fewer k-points, on the structure relaxed from parallel spins. With the full k-points, and relaxed only where that promised a gain, this state lies 8.2 meV per magnetic atom below parallel spins. Relaxing this order promised next to no gain, so its structure is the one to which the parallel start relaxed. The list leaves out further states, from +0.3 up. The atoms that count as magnetic here are 2/3 of the Np.", "The electrons with a U may settle in several states, and this is the lowest that a search found in this cell. The orbitals with a U have less symmetry than the starting structure, and the atoms were free to follow. A run that starts from free atoms' orbitals, with high parallel spins, ends instead in a metal. That lies 15 meV per atom above the lowest state that a search of the orbitals finds, with both on a starting guess that a learned potential had relaxed and DFT hadn't."]}}